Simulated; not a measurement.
{"formula": "C14H13N5O5", "space_group": "P-1", "property": "spin–orbit splittings at the band edges", "method": {"name": "r²SCAN with spin–orbit coupling", "program": "dft", "known_error": "In our tests on 11 semiconductors with no atom heavier than tellurium, r²SCAN's split-off energies were typically 5% under the measured ones (in Carrier and Wei, arXiv:cond-mat/0403409), while its gaps are usually too narrow, and its spin splittings have had only one test against measurement (Sakano et al., arXiv:1205.3005)."}, "notes": ["The bands, and so the gap, were made self-consistent with spin–orbit coupling, with no atom moved.", "The crystal has an inversion, which with time reversal keeps every level twofold, so no band's spins are split.", "Coordinates of k are in the reciprocal axes of the conventional cell."], "caution": "The crystal's structure or ground state is in some doubt; see the notes after the results.", "structure": {"cell": {"a": 5.814, "b": 7.672, "c": 16.149, "alpha": 82.38, "beta": 81.01, "gamma": 86.44}, "sites": [["C", "2i", 0.0386, 0.4538, 0.1149], ["C", "2i", 0.0309, 0.4839, 0.807], ["C", "2i", 0.0707, 0.2212, 0.5222], ["C", "2i", 0.1015, 0.9716, 0.1008], ["C", "2i", 0.1086, 0.0574, 0.2458], ["C", "2i", 0.1638, 0.5025, 0.2333], ["C", "2i", 0.2074, 0.5481, 0.312], ["C", "2i", 0.2184, 0.9768, 0.1768], ["C", "2i", 0.2306, 0.6957, 0.5524], ["C", "2i", 0.2702, 0.4042, 0.1132], ["C", "2i", 0.2946, 0.6253, 0.4679], ["C", "2i", 0.4195, 0.9938, 0.319], ["C", "2i", 0.4413, 0.9012, 0.1822], ["C", "2i", 0.458, 0.0918, 0.7459], ["H", "2i", 0.0645, 0.8803, 0.7543], ["H", "2i", 0.0425, 0.9307, 0.9016], ["H", "2i", 0.0679, 0.5584, 0.9327], ["H", "2i", 0.071, 0.1539, 0.3956], ["H", "2i", 0.0316, 0.8422, 0.1014], ["H", "2i", 0.225, -0.0063, 0.0426], ["H", "2i", 0.2029, 0.4383, 0.7813], ["H", "2i", 0.2862, 0.1503, 0.7392], ["H", "2i", 0.3245, 0.4825, 0.4751], ["H", "2i", 0.3726, 0.5014, 0.3328], ["H", "2i", 0.4523, 0.6858, 0.4325], ["H", "2i", 0.4933, 0.0059, 0.3755], ["H", "2i", 0.4667, 0.1624, 0.8703], ["O", "2i", 0.255, 0.1566, 0.5399], ["O", "2i", 0.3491, 0.4315, 0.1845], ["O", "2i", 0.3592, 0.322, 0.9832], ["O", "2i", 0.3431, 0.6752, 0.6106], ["O", "2i", 0.381, 0.7292, 0.931], ["N", "2i", 0.0202, 0.7852, 0.5514], ["N", "2i", 0.0481, 0.6409, 0.3539], ["N", "2i", 0.0901, 0.6784, 0.4281], ["N", "2i", 0.2063, 0.0664, 0.3147], ["N", "2i", 0.4264, 0.3278, 0.0521]], "relaxed_in": "r²SCAN+rVV10", "starting_structure": "a measured one from the Crystallography Open Database"}, "values": {"r²SCAN_gap_without_the_coupling_eV": 1.91, "r²SCAN_gap_with_the_coupling_eV": 1.91, "valence_top_at": "zone-boundary point k = (0, 0, 0.5)", "conduction_bottom_at": "zone-boundary point k = (0.5, 0, 0.5)", "valence_spin_splitting_meV": 0, "valence_spin_splitting_coefficient_α_eV_Å": 0, "conduction_spin_splitting_meV": 0, "conduction_spin_splitting_coefficient_α_eV_Å": 0}, "ground_state": {"method": "r²SCAN+rVV10", "program": "dft", "energy_above_hull_meV_per_atom": 346, "magnetic_order": "none"}, "notes_on_the_results": {"notes": ["Without the coupling, neither edge is a threefold level that lies clear of the other bands, so no split-off energy is given.", "The remaining notes are on the crystal's structure and ground state.", "Its volume ends 5% smaller than in the measured structure from which it began. The calculation leaves out thermal and zero-point expansion.", "In our tests on crystals of molecules, so narrow a gap in r²SCAN+rVV10 was typically 25 to 40% narrower than HSE06's, which may itself be too narrow."]}, "run_times": {"this_property": ["r²SCAN single point, 2 runs (74 atoms): 9 s (18 k-points) and 33 s (60 k-points) on 16 vCPUs (AMD EPYC).", "r²SCAN single point with band energies, 2 runs (74 atoms, 18 k-points): 22 s (bands at 30 k-points) and 26 s (bands at 72 k-points) on 16 vCPUs (AMD EPYC).", "r²SCAN+SOC single point with band energies (74 atoms, 18 k-points, with a search for the band edges over many further k-points): 40 s on 16 vCPUs (Intel Xeon).", "Together these used 35 vCPU-minutes."]}}